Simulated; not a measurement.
{"case": "Pt in place of Ni at the interface of NiGe(010) on Ge(001)", "method": "The results below are calculated by density functional theory, and not measured. Each follows the name of its functional. The learned potential PET-MAD relaxed 186 starting structures. From its lowest, r²SCAN in our DFT code (PAW, 500 eV, Gaussian smearing of 0.1 eV) relaxed 12 to 0.02 eV/Å on a shifted 3×3 k-mesh, and gave the listed sites' values on 5×5. The slab has a dipole correction. Its two ends are held, at the distance that PET-MAD's relaxation or else the clean cell gave, unless r²SCAN's stress across it was over 0.3 GPa and so reset that. HSE06, also in our DFT code, ran on the whole cell at r²SCAN's structures. Its value is its difference from r²SCAN on 2×2, added to r²SCAN's. Taking that on 2×2 with another shift instead moves the energies and shifts that are given by up to 0.02 eV. For 2 of HSE06's sites our DFT code warned that a state with a gap or unpaired electrons might lie lower, which wasn't pursued. Band edges are the bulk crystal's in the same functional, placed in the cell by the potential at its atoms. For the lower density, only each region's lowest site, and any undistorted rival of a distorted one, were relaxed again by r²SCAN in a wider cell, with spin where they had it and values on 3×3. The meshes leave a change of under about 0.03 eV between the densities unresolved. A site has spin only where a moment is given. Nothing has spin–orbit coupling.", "check_against_measurements": "This method failed its check against measurements: r²SCAN missed 14 segregation and partition energies at silicides and germanides by 0.46 eV (root mean square), against 0.28 eV for guessing zero, though nearly all of those rest on one study each and about half weren't at equilibrium. Its shifts at the lowest site missed 22 measured changes in the effective barrier, mostly at unknown densities of dopant, by 0.26 eV, against 0.29 eV for guessing no change, and had the right sign for only 11 of the 15 that were 0.1 eV or more. No measurement tested the segregation energy from the semiconductor's interior, which site is lowest, the barriers themselves, or any value in HSE06 or at the lower density.", "numerical_checks": "In 24 cases at contacts, r²SCAN single points in VASP came within 0.08 eV of our DFT code's for one segregation energy each and any shift, and a finer k-mesh moved those by up to 0.04 eV. A longer search found no lower site for that energy but for a form of Se in Si that only a dense sheet can take. A slab thinner by a fifth moved four dopants' energies at one contact by up to 0.07 eV from the semiconductor's interior and 0.13 eV from the metal's.", "limits": "This is one ordered interface at 0 K, with one dopant atom in each cell. It has no steps, dislocations, vacancies, clusters or second phases, which can dominate a real sample, and nothing tests whether so much of the dopant would dissolve.", "interface": "Calculated figures here are r²SCAN's, unless another method is named. NiGe (MnP type, space group Pnma, with a = 5.31, b = 3.45 and c = 5.80 Å before straining) is laid with its (010) face on Ge(001), and its [0 0 1] direction along the semiconductor's [1 0 0]. The semiconductor has r²SCAN's own lattice, and the contact is strained to fit it, by −2.2% along that direction and +6.9% across it. This orientation was picked because it fits a small cell, and needn't be the one in which a real film grows. The Ge ends in a plane of 4 Ge. The next plane has 2 Ge, and the one over it 4 Ni and 4 Ge. At the interface, 2 Ge lie off the contact's own sites, and are counted with it. The bonds from the semiconductor to the contact, up to 1.2 times the sum of the covalent radii, are 6 Ge–Ni of 2.45 to 2.54 Å and 4 Ge–Ge of 2.48 to 2.53 Å. The slab has 30 Å of the semiconductor under 16 Å of the contact. The contact's far face is held on the strained crystal's sites, and is bare. Hydrogen closes every bond of the semiconductor's far face. The learned potential PET-MAD searched over where each crystal ends and how the two lie, with single atoms of Ni and Ge added or removed, and r²SCAN relaxed 10 of its lowest structures. The lowest of those was taken. Short anneals with that potential then found no lower arrangement of the same atoms. The search may have missed a lower structure, and kept only abrupt ones, so any mixing or further reaction of the two crystals is left out. The structure wasn't compared with a measured one.", "definitions": "The segregation energy is that of the cell with Pt on the lowest site found at the interface, less that with it on the lowest found in one side's interior, both in place of Ni. It is negative where the dopant prefers the interface, which reaches from about 3.9 Å under the boundary to 4.3 Å over it. The boundary is the height at which Ge, below, meets NiGe. The energies in sites count from that lowest site at the interface. Every cell is neutral and has one dopant, so in an interior too the dopants form a sheet. Its carriers can pass to the other side, 1 to 2 nm away, so that reference isn't a bulk crystal's at a set Fermi level. The shift is the doped cell's barrier for electrons less the clean cell's, from the electrostatic potential at the deep atoms of each side, so that it includes any band bending in the first 1 to 2 nm. The barrier for holes changes by as much the other way. A barrier lies between the Fermi level and a band edge of bulk Ge, and is negative where the Fermi level is in that band. Pt was also tried in place of Ge or as an interstitial, with DFT only where the potential put that near the lowest. Sites that replace different atoms are compared at the chemical potentials that the crystals Ge and NiGe set.", "warnings": ["HSE06 had a coarse k-mesh here, on which other contacts' shifts were up to about 0.1 eV off.", "Some of these results are doubtful; see the notes after them."], "dopant_density_in_1e14_per_cm2": 1.55, "segregation_energy_eV": {"from the interior of NiGe": {"r2SCAN": -0.31, "HSE06": -0.36}}, "electron_barrier_shift_eV": {"r2SCAN": -0.03, "HSE06": -0.03}, "lowest_site_at_the_interface": {"relaxed_in": "r2SCAN", "place": "the second atomic layer of NiGe", "sort": "in place of Ni", "height_over_the_boundary_A": 1.4, "neighbours": "6 Ge at 2.44 to 2.68 Å and 1 Ni at 2.91 Å", "replaces_atom": 85}, "barriers_eV": {"r2SCAN": {"clean": {"for electrons": 0.35, "for holes": 0.01}, "doped": {"for electrons": 0.32, "for holes": 0.04}}, "HSE06": {"clean": {"for electrons": 0.64, "for holes": 0.11}, "doped": {"for electrons": 0.61, "for holes": 0.14}}}, "at_a_lower_density_in_r2SCAN": {"dopant_density_in_1e14_per_cm2": 0.78, "segregation_energy_eV": {"from the interior of NiGe": -0.32}, "electron_barrier_shift_eV": -0.01, "neighbours_at_the_interface": "6 Ge at 2.44 to 2.67 Å and 2 Ni at 2.91 to 2.95 Å"}, "over_all_sorts_of_site_in_r2SCAN": {"lowest_sort": {"at the interface": "in place of Ni", "inside Ge": "in place of Ge", "inside NiGe": "in place of Ni"}, "segregation_energy_eV": {"from the interior of Ge": -1.52, "from the interior of NiGe": -0.31}, "electron_barrier_shift_eV": -0.03}, "sites": [{"relaxed_in": "r2SCAN", "place": "the interior of Ge", "sort": "in place of Ge", "height_over_the_boundary_A": -16.0, "neighbours": "4 Ge at 2.41 Å", "replaces_atom": 40, "counts_as_the_interface": false, "energy_eV": {"r2SCAN": 1.52}, "raises_the_upper_ends_levels_against_the_lowers_by_eV": {"r2SCAN": 0.14}}, {"relaxed_in": "r2SCAN", "place": "the second atomic layer of NiGe", "sort": "in place of Ni", "height_over_the_boundary_A": 1.4, "neighbours": "6 Ge at 2.44 to 2.68 Å and 1 Ni at 2.91 Å", "replaces_atom": 85, "counts_as_the_interface": true, "energy_eV": {"r2SCAN": 0.0, "HSE06": 0.0}, "electron_barrier_shift_eV": {"r2SCAN": -0.03, "HSE06": -0.03}}, {"relaxed_in": "r2SCAN", "place": "the second atomic layer of NiGe", "sort": "in place of Ni", "height_over_the_boundary_A": 1.7, "neighbours": "6 Ge at 2.46 to 2.63 Å and 3 Ni at 2.78 to 2.98 Å", "replaces_atom": 86, "counts_as_the_interface": true, "energy_eV": {"r2SCAN": 0.41}, "electron_barrier_shift_eV": {"r2SCAN": 0.0}}, {"relaxed_in": "r2SCAN", "place": "the third atomic layer of NiGe", "sort": "in place of Ni", "height_over_the_boundary_A": 3.4, "neighbours": "6 Ge at 2.43 to 2.59 Å and 4 Ni at 2.78 to 2.96 Å", "replaces_atom": 92, "counts_as_the_interface": true, "energy_eV": {"r2SCAN": 0.32}, "electron_barrier_shift_eV": {"r2SCAN": -0.01}}, {"relaxed_in": "r2SCAN", "place": "the third atomic layer of NiGe", "sort": "in place of Ni", "height_over_the_boundary_A": 3.5, "neighbours": "6 Ge at 2.46 to 2.60 Å and 4 Ni at 2.72 to 2.94 Å", "replaces_atom": 89, "counts_as_the_interface": true, "energy_eV": {"r2SCAN": 0.42}, "electron_barrier_shift_eV": {"r2SCAN": -0.01}}, {"relaxed_in": "r2SCAN", "place": "the interior of NiGe", "sort": "in place of Ni", "height_over_the_boundary_A": 8.4, "neighbours": "6 Ge at 2.45 to 2.58 Å and 4 Ni at 2.75 to 2.96 Å", "replaces_atom": 131, "counts_as_the_interface": false, "energy_eV": {"r2SCAN": 0.31, "HSE06": 0.36}}], "change_in_an_electrons_potential_energy": {"about": "In r²SCAN, with the dopant on that lowest site: the median over the other atoms in slices of 4 Å, against the deep atoms of Ge.", "height_over_the_boundary_A": [-29, -26, -22, -17, -14, -10, -6, -2, 2, 6, 10, 14, 17], "eV": [0.0, 0.0, 0.0, 0.0, 0.0, 0.0, -0.01, -0.02, 0.01, 0.03, 0.03, 0.03, 0.03]}, "structures": {"about": "Cartesian positions in Å, both relaxed in r²SCAN. The doped one has the lowest site at the interface, and began from PET-MAD's relaxed structure. Atoms count from 1.", "cell": [[8.0261, 0.0, 0.0], [0.0, 8.0261, 0.0], [0.0, 0.0, 61.1142]], "boundary_z": 37.95, "held_atoms": [1, 2, 8, 9, 15, 16, 22, 23, 29, 30, 31, 32, 33, 34, 35, 36, 144, 145, 148, 149, 151, 152, 153, 154, 168, 169, 172, 173, 175, 176, 177, 178], "clean": ["Ge 3.985 5.715 7.808", "Ge 5.991 2.055 9.137", "Ge 5.990 4.057 10.553", "Ge 7.996 8.018 11.969", "Ge 7.996 1.998 13.388", "Ge 1.976 6.015 14.808", "Ge 1.975 8.021 16.228", "Ge 3.984 1.701 7.810", "Ge 5.990 6.068 9.138", "Ge 5.990 0.044 10.553", "Ge 7.996 4.005 11.969", "Ge 7.996 6.011 13.388", "Ge 1.976 2.002 14.808", "Ge 1.975 4.008 16.229", "Ge 7.997 5.714 7.810", "Ge 1.977 2.055 9.137", "Ge 1.977 4.057 10.553", "Ge 3.983 8.018 11.969", "Ge 3.983 1.998 13.388", "Ge 5.989 6.015 14.808", "Ge 5.988 8.021 16.229", "Ge 7.997 1.702 7.808", "Ge 1.979 6.068 9.137", "Ge 1.977 0.044 10.552", "Ge 3.983 4.005 11.969", "Ge 3.983 6.011 13.388", "Ge 5.989 2.002 14.808", "Ge 5.988 4.008 16.228", "H 3.984 4.208 7.546", "H 3.985 6.365 6.424", "H 3.985 2.345 6.423", "H 3.983 0.193 7.555", "H 7.997 6.357 6.423", "H 7.998 4.206 7.557", "H 7.997 2.353 6.425", "H 7.997 0.195 7.545", "Ge 3.982 4.007 17.649", "Ge 3.981 6.013 19.071", "Ge 5.987 1.998 20.492", "Ge 5.987 4.005 21.912", "Ge 7.994 8.017 23.334", "Ge 7.992 1.996 24.757", "Ge 1.972 6.005 26.178", "Ge 1.973 8.015 27.591", "Ge 3.988 4.002 29.017", "Ge 3.981 8.020 17.650", "Ge 3.981 2.000 19.071", "Ge 5.987 6.012 20.492", "Ge 5.986 8.018 21.915", "Ge 7.991 4.004 23.335", "Ge 7.992 6.010 24.756", "Ge 1.973 2.000 26.177", "Ge 1.970 4.002 27.607", "Ge 3.969 8.012 29.023", "Ge 7.994 4.007 17.650", "Ge 7.994 6.013 19.071", "Ge 1.974 1.999 20.492", "Ge 1.973 4.005 21.915", "Ge 3.978 8.017 23.335", "Ge 3.979 1.997 24.756", "Ge 5.986 6.013 26.178", "Ge 5.983 8.015 27.607", "Ge 7.982 3.999 29.023", "Ge 7.995 8.020 17.649", "Ge 7.994 2.000 19.071", "Ge 1.974 6.011 20.492", "Ge 1.974 8.018 21.912", "Ge 3.981 4.004 23.334", "Ge 3.979 6.009 24.757", "Ge 5.985 1.992 26.178", "Ge 5.986 4.002 27.591", "Ge 8.001 8.015 29.017", "Ge 3.977 6.003 30.444", "Ge 5.981 1.965 31.864", "Ge 5.987 4.000 33.226", "Ge 0.027 -0.008 34.689", "Ge 7.961 1.966 36.166", "Ge 1.948 5.581 37.628", "Ge 3.978 1.997 30.438", "Ge 5.988 6.033 31.862", "Ge 5.971 8.010 33.342", "Ge 7.919 3.984 34.728", "Ge 8.013 6.022 36.116", "Ge 2.004 2.338 37.580", "Ni 1.621 3.924 39.402", "Ni 3.011 1.467 39.757", "Ge 3.442 7.171 39.843", "Ge 3.871 3.699 39.835", "Ni 1.663 7.897 41.412", "Ni 1.603 3.942 43.043", "Ni 3.154 1.412 42.972", "Ni 3.164 5.394 41.358", "Ge 0.844 5.525 41.235", "Ge 3.316 7.098 43.036", "Ge 3.941 3.741 43.020", "Ge 1.482 2.252 41.350", "Ni 1.658 7.904 44.644", "Ni 3.160 5.394 44.689", "Ge 0.808 5.582 44.674", "Ge 1.494 2.205 44.670", "Ge 5.664 3.999 38.279", "Ge 7.990 1.990 30.444", "Ge 1.968 5.978 31.864", "Ge 1.974 8.013 33.226", "Ge 4.040 4.005 34.689", "Ge 3.948 5.979 36.166", "Ge 5.961 1.568 37.628", "Ge 7.991 6.010 30.438", "Ge 1.975 2.020 31.862", "Ge 1.958 3.997 33.342", "Ge 3.906 7.997 34.728", "Ge 4.000 2.009 36.116", "Ge 6.017 6.352 37.580", "Ni 5.634 7.937 39.402", "Ni 7.024 5.480 39.757", "Ge 7.455 3.158 39.843", "Ge 7.885 7.712 39.835", "Ni 5.676 3.884 41.412", "Ni 5.616 7.955 43.043", "Ni 7.167 5.425 42.972", "Ni 7.177 1.381 41.358", "Ge 4.857 1.512 41.235", "Ge 7.329 3.085 43.036", "Ge 7.954 7.754 43.020", "Ge 5.495 6.265 41.350", "Ni 5.671 3.891 44.644", "Ni 7.173 1.381 44.689", "Ge 4.821 1.569 44.674", "Ge 5.507 6.218 44.670", "Ge 1.651 8.012 38.279", "Ni 5.644 7.931 46.319", "Ni 7.140 5.427 46.346", "Ge 7.312 3.100 46.333", "Ge 7.992 7.752 46.331", "Ni 5.672 3.890 48.016", "Ni 5.629 7.937 49.647", "Ni 7.141 5.429 49.650", "Ni 7.174 1.380 47.969", "Ge 4.839 1.558 47.992", "Ge 7.332 3.082 49.636", "Ge 7.960 7.753 49.637", "Ge 5.490 6.231 47.989", "Ni 5.668 3.887 51.264", "Ni 5.629 7.942 52.956", "Ni 7.132 5.433 52.956", "Ni 7.174 1.377 51.282", "Ge 4.840 1.564 51.323", "Ge 7.310 3.095 52.956", "Ge 7.966 7.765 52.956", "Ge 5.484 6.222 51.320", "Ni 5.661 3.897 54.614", "Ni 7.165 1.387 54.614", "Ge 4.827 1.565 54.614", "Ge 5.484 6.234 54.614", "Ni 1.631 3.918 46.319", "Ni 3.127 1.414 46.346", "Ge 3.299 7.114 46.333", "Ge 3.979 3.739 46.331", "Ni 1.659 7.903 48.016", "Ni 1.616 3.924 49.647", "Ni 3.128 1.416 49.650", "Ni 3.161 5.393 47.969", "Ge 0.826 5.571 47.992", "Ge 3.319 7.095 49.636", "Ge 3.947 3.740 49.637", "Ge 1.477 2.218 47.989", "Ni 1.655 7.900 51.264", "Ni 1.616 3.929 52.956", "Ni 3.119 1.419 52.956", "Ni 3.161 5.390 51.282", "Ge 0.827 5.577 51.323", "Ge 3.296 7.108 52.956", "Ge 3.953 3.752 52.956", "Ge 1.471 2.209 51.320", "Ni 1.648 7.910 54.614", "Ni 3.151 5.400 54.614", "Ge 0.814 5.578 54.614", "Ge 1.470 2.221 54.614"], "doped": ["Ge 3.985 5.715 7.689", "Ge 5.991 2.055 9.019", "Ge 5.989 4.057 10.435", "Ge 7.995 8.019 11.851", "Ge 7.994 1.999 13.271", "Ge 1.974 6.017 14.692", "Ge 1.973 8.023 16.112", "Ge 3.984 1.701 7.691", "Ge 5.990 6.068 9.019", "Ge 5.989 0.044 10.435", "Ge 7.995 4.006 11.852", "Ge 7.994 6.012 13.271", "Ge 1.974 2.004 14.692", "Ge 1.973 4.010 16.113", "Ge 7.998 5.714 7.691", "Ge 1.977 2.055 9.019", "Ge 1.976 4.057 10.435", "Ge 3.982 8.019 11.852", "Ge 3.981 1.999 13.271", "Ge 5.987 6.017 14.692", "Ge 5.986 8.023 16.113", "Ge 7.997 1.702 7.689", "Ge 1.979 6.068 9.019", "Ge 1.976 0.044 10.435", "Ge 3.982 4.006 11.852", "Ge 3.981 6.012 13.271", "Ge 5.987 2.004 14.692", "Ge 5.986 4.010 16.113", "H 3.984 4.208 7.427", "H 3.985 6.365 6.305", "H 3.985 2.345 6.304", "H 3.983 0.193 7.437", "H 7.997 6.357 6.305", "H 7.998 4.206 7.438", "H 7.997 2.353 6.306", "H 7.998 0.195 7.426", "Ge 3.979 4.009 17.534", "Ge 3.977 6.015 18.956", "Ge 5.983 2.001 20.377", "Ge 5.982 4.007 21.798", "Ge 7.989 8.020 23.220", "Ge 7.986 1.999 24.643", "Ge 1.965 6.009 26.065", "Ge 1.965 8.018 27.480", "Ge 3.978 4.006 28.903", "Ge 3.979 8.022 17.534", "Ge 3.977 2.002 18.956", "Ge 5.984 6.015 20.377", "Ge 5.982 8.020 21.800", "Ge 7.986 4.006 23.222", "Ge 7.986 6.014 24.643", "Ge 1.966 2.002 26.064", "Ge 1.963 4.005 27.492", "Ge 3.961 8.016 28.912", "Ge 7.992 4.009 17.534", "Ge 7.991 6.015 18.956", "Ge 1.971 2.002 20.378", "Ge 1.969 4.007 21.801", "Ge 3.974 8.019 23.222", "Ge 3.974 2.000 24.644", "Ge 5.981 6.016 26.067", "Ge 5.978 8.018 27.498", "Ge 7.978 4.003 28.913", "Ge 7.992 8.022 17.534", "Ge 7.991 2.002 18.956", "Ge 1.971 6.014 20.378", "Ge 1.970 8.021 21.799", "Ge 3.977 4.007 23.222", "Ge 3.974 6.013 24.645", "Ge 5.980 1.995 26.067", "Ge 5.981 4.005 27.481", "Ge 7.994 8.018 28.911", "Ge 3.967 6.006 30.331", "Ge 5.970 1.975 31.750", "Ge 5.973 4.004 33.122", "Ge 0.007 0.000 34.565", "Ge 7.943 1.966 36.041", "Ge 1.927 5.673 37.466", "Ge 3.968 2.003 30.326", "Ge 5.976 6.032 31.748", "Ge 5.962 8.015 33.215", "Ge 7.906 3.993 34.620", "Ge 7.980 6.039 35.996", "Ge 1.982 2.252 37.427", "Pt 1.579 3.946 39.272", "Ni 3.036 1.470 39.750", "Ge 3.482 7.194 39.836", "Ge 3.952 3.698 39.795", "Ni 1.672 7.895 41.396", "Ni 1.600 3.945 43.034", "Ni 3.152 1.412 42.956", "Ni 3.183 5.402 41.323", "Ge 0.843 5.556 41.240", "Ge 3.323 7.092 43.023", "Ge 3.926 3.749 43.011", "Ge 1.466 2.245 41.340", "Ni 1.661 7.904 44.631", "Ni 3.160 5.396 44.691", "Ge 0.811 5.581 44.673", "Ge 1.499 2.206 44.666", "Ge 5.654 4.005 38.145", "Ge 7.985 1.996 30.337", "Ge 1.963 5.981 31.760", "Ge 1.971 8.017 33.124", "Ge 4.032 4.009 34.600", "Ge 3.971 5.994 36.071", "Ge 5.974 1.560 37.543", "Ge 7.986 6.011 30.332", "Ge 1.970 2.025 31.759", "Ge 1.952 4.002 33.243", "Ge 3.914 8.000 34.618", "Ge 4.013 2.002 36.022", "Ge 6.029 6.367 37.520", "Ni 5.663 7.939 39.342", "Ni 7.038 5.448 39.709", "Ge 7.331 3.094 39.793", "Ge 7.899 7.696 39.814", "Ni 5.676 3.893 41.441", "Ni 5.624 7.950 43.018", "Ni 7.174 5.422 42.966", "Ni 7.175 1.363 41.332", "Ge 4.857 1.504 41.230", "Ge 7.342 3.074 43.020", "Ge 7.958 7.755 43.011", "Ge 5.524 6.262 41.317", "Ni 5.673 3.891 44.616", "Ni 7.175 1.382 44.686", "Ge 4.823 1.562 44.659", "Ge 5.509 6.223 44.657", "Ge 1.680 8.008 38.283", "Ni 5.647 7.931 46.317", "Ni 7.139 5.429 46.335", "Ge 7.311 3.103 46.325", "Ge 7.997 7.754 46.326", "Ni 5.674 3.889 48.011", "Ni 5.629 7.937 49.642", "Ni 7.143 5.430 49.649", "Ni 7.175 1.381 47.964", "Ge 4.840 1.559 47.989", "Ge 7.333 3.082 49.633", "Ge 7.959 7.754 49.634", "Ge 5.493 6.230 47.985", "Ni 5.669 3.887 51.263", "Ni 5.629 7.942 52.956", "Ni 7.132 5.433 52.956", "Ni 7.175 1.377 51.280", "Ge 4.841 1.564 51.321", "Ge 7.310 3.095 52.956", "Ge 7.966 7.765 52.956", "Ge 5.484 6.224 51.319", "Ni 5.661 3.897 54.614", "Ni 7.165 1.387 54.614", "Ge 4.827 1.565 54.614", "Ge 5.484 6.234 54.614", "Ni 1.637 3.916 46.318", "Ni 3.131 1.414 46.339", "Ge 3.301 7.118 46.328", "Ge 3.988 3.737 46.319", "Ni 1.660 7.903 48.015", "Ni 1.618 3.925 49.637", "Ni 3.131 1.415 49.649", "Ni 3.164 5.393 47.957", "Ge 0.825 5.571 47.985", "Ge 3.320 7.092 49.632", "Ge 3.949 3.743 49.634", "Ge 1.480 2.216 47.985", "Ni 1.655 7.901 51.261", "Ni 1.616 3.929 52.956", "Ni 3.119 1.420 52.956", "Ni 3.161 5.390 51.281", "Ge 0.829 5.575 51.321", "Ge 3.297 7.108 52.956", "Ge 3.953 3.752 52.956", "Ge 1.473 2.212 51.316", "Ni 1.648 7.910 54.614", "Ni 3.152 5.400 54.614", "Ge 0.814 5.578 54.614", "Ge 1.471 2.221 54.614"]}, "notes_on_the_results": {"warnings": ["In r²SCAN the Fermi level of the clean and doped cells lies at or past a band edge of Ge. Carriers then limit the shift, which depends on the method's gap and the slab's thickness."]}, "run_times": ["r²SCAN relaxation in our DFT code, 14 runs (178 atoms): 524 to 1,044 s each on 16 vCPUs (AMD EPYC).", "search of the dopant's sites with the learned potential PET-MAD (178 atoms): 478 s on 16 vCPUs (Intel Xeon).", "r²SCAN single point in our DFT code, 8 runs (2 to 178 atoms): 5 to 316 s each on 16 vCPUs (AMD EPYC, Intel Xeon).", "r²SCAN single point in our DFT code, 8 runs (178 atoms): 260 to 519 s each on 32 vCPUs (AMD EPYC).", "HSE06 single point in our DFT code, 6 runs (178 atoms): 370 to 459 s each on 32 vCPUs (AMD EPYC).", "r²SCAN relaxation in our DFT code, 5 runs (356 atoms): 485 to 1,145 s each on 32 vCPUs (AMD EPYC).", "r²SCAN single point in our DFT code, 3 runs (356 atoms): 418 to 541 s each on 60 vCPUs (Intel Xeon).", "r²SCAN band edges of a bulk crystal in our DFT code, 2 runs (2 atoms): 6 to 7 s each on 16 vCPUs (AMD EPYC).", "HSE06 band edges of a bulk crystal in our DFT code (2 atoms): 9 s on 16 vCPUs (AMD EPYC)."]}